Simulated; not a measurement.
{"formula": "InP", "crystal": "InP", "space_group": "F-43m", "property": "how much a point defect lowers the lattice thermal conductivity", "of": {"defect": "Ni between the atoms", "charge": 1, "unpaired_electrons": 1, "masses_amu": {"Ni": 58.7}, "1e20_per_cm3_as_percent_of_the_atoms": 0.26}, "series": ["Defects between the atoms in InP, at a charge of +1, as scatterers of heat", "Ni between the atoms in InP, at each charge, as a scatterer of heat", "Ni between the atoms in different crystals, at a charge of +1, as a scatterer of heat"], "method": {"programs": "VASP 6.6.1 for the forces, phono3py 4.13 for three-phonon scattering and the Boltzmann equation, FourPhonon 1.3 for four-phonon scattering, and our own scripts for the sum over the three lowest branches, isotope scattering (by Tamura's formula), relaxations, force constants and T-matrix", "steps": ["The defect's spin and starting structure were taken from a separate search of ours in VASP, among several structures. By that search's energies in r²SCAN+rVV10, set against HSE06's band edges, this is its stable charge for Fermi levels from 0 to 0.66 eV above the valence-band top, in a gap of 1.42 eV.", "It was relaxed in r²SCAN in supercells of 64 and 216 sites, and from r²SCAN's structure in HSE06 and in PBEsol in 64, each at that method's own lattice constants, in a uniform background charge, with its spin held. Since one k-point can distort a defect in the small supercell, r²SCAN relaxed it there with 4 symmetric ones, and the force that one alone then leaves was taken out of the other two methods' relaxations. Its distances and stretching constants are given for the large supercell in r²SCAN, and for the small one in the other two. ", "In each of those, force constants were calculated for the guest and its first neighbours, and for any far-moved or spin-bearing atoms and their neighbours, by moves of ±0.02 Å, with symmetry used for equivalent atoms. In r²SCAN's small supercell that was done for the nearest 15 atoms, out to about the second neighbours, and every method takes the outer ones' part from there. HSE06 and PBEsol take the change from the small supercell to the large one from r²SCAN. Further out, to about 12 Å, the change in the force constants comes from the defect's strain and the pure crystal's third-order constants.", "Each phonon's rate of scattering is the T-matrix's, which holds to all orders for one defect in an endless crystal (after Mingo and others, 2010). It's averaged over the defect's orientations, multiplied by the concentration, and added to the phonon's other rates. A rate that is given for a frequency is a weighted mean over the phonons within about 12% of it, each scaled to it as the fourth power (or within about 20% and as the square, for the pure crystal's). So near a sharp resonance it can be far from the rate at that very frequency. Mass and bonds interfere, so their separate parts don't add up to the whole. A resonance here is a frequency at which one scattering channel's phase shift rises through an odd multiple of π/2, where that channel scatters as strongly as it can. It may be sharp or very broad, and is counted only if the shift goes on by at least 0.1π before it falls back. The shifts are found with the crystal's spectrum smoothed over about 0.2% of its highest frequency, so a resonance that needs a sharper feature of that spectrum, such as a flat band's edge, isn't counted. In 200 tests on coarser grids of frequencies and wavevectors, 96% gave the same result within 3%. In the others the lowest resonance moved by up to 60%, or was found on only one grid.", "The pure crystal was relaxed in each method, at 0 K and with no thermal expansion. HSE06's was relaxed in r²SCAN with the hybrid's change in the forces and stress added, as found in a supercell of 64 atoms.", "Its harmonic force constants come from moving each atom by ±0.02 Å, in r²SCAN in a supercell of 216 atoms. HSE06's and PBEsol's are those, plus the method's own difference from r²SCAN in 64 atoms. Each supercell has one k-point, away from Γ, and a cutoff of 420 eV. The host's In has its d shell in the PAW core. The dipoles' long-range part has VASP's Born charges in PBEsol, and the electronic permittivity in r²SCAN from our DFT code. It's multiplied by 1.01 in HSE06 and 0.87 in PBEsol, as fitted to their distant force constants.", "Its third- and fourth-order constants were fitted to the forces in small, randomly shaken supercells, in r²SCAN and in PBEsol. HSE06 has no fit of its own. It takes r²SCAN's, with the third order multiplied by 1.04, the ratio of the two methods' cubic forces in one shaken supercell.", "The conductivity is the lattice's alone, with three-phonon, four-phonon and natural isotope scattering, and is a mean over directions unless one is named. Relaxation times were summed over a mesh of 29,791 wavevectors, except in the three lowest branches, which our own script summed over 6,000 distinct ones that crowd towards Γ. There the three- and four-phonon rates are interpolated, with the three-phonon ones near Γ calculated on meshes two and four times as fine. For longer waves than were calculated, both are taken to fall as the square of the frequency. What the full solution of the Boltzmann equation adds to the relaxation times' result was taken from a mesh of 9,261 wavevectors, and the tunnelling between branches was added."], "known_error": "This method missed our pass mark against measurements at 300 K. For 11 impurities that give few free carriers, r²SCAN's added thermal resistivity is typically off by a factor of 1.6, either way, where the mark was 1.5. The worst three are off by 2.5 to 3, and the conductivity itself typically by 22%. Of 21 pairs of their samples that differ clearly, 15 are in the right order. A twelfth impurity gave no result. No interstitial is in that check. It's much worse for dopants that give free carriers. For five in Si, 3C-SiC and GaN, the measured added resistivity is typically four times r²SCAN's, and can be far more, probably because the carriers' own scattering is left out. So these values aren't those of a crystal with that many free carriers. The change in the force constants is cut off beyond the nearest atoms, in every method alike. Against r²SCAN's own forces for a frozen sound wave, on ten dopants, that put the bonds' part of the scattering off by about 10% in the middle of the acoustic band, and by a typical factor of 1.5 (2.7 at worst) at the lowest frequencies tested, either way. Against published calculations of 12 defects, r²SCAN's added resistivity is within 40% for nine. For three shallow dopants it's about two to four times smaller than theirs, which we haven't explained."}, "results": {"r²SCAN": {"mean_conductivity_at_300_K_without_free_carriers_W_per_m_K": {"pure": 63.4, "1e17 per cm³": 63.2, "1e18 per cm³": 61.3, "1e19 per cm³": 49.2, "1e20 per cm³": 25.8, "1e21 per cm³": 11.7}, "defects_per_cm3_that_lower_it_by": {"a tenth": 3.4e+18, "half": 5.4e+19}, "with_1e20_defects_per_cm3": {"fall_at_300_K_percent": 59, "added_thermal_resistivity_at_300_K_m_K_per_kW": 23, "conductivity_at_300_K_with_part_of_the_scattering_W_per_m_K": {"the change of the bonds alone, as if the guest had no mass": 29.4}, "other_conductivities_W_per_m_K": {"at 200 K": {"pure": 114, "with_defects": 36.4}, "at 400 K": {"pure": 41.8, "with_defects": 20.3}, "at 600 K": {"pure": 23.1, "with_defects": 14.2}, "with boundaries that limit free paths to 20 nm, at 300 K": {"pure": 5.05, "with_defects": 3.71}, "with boundaries that limit free paths to 100 nm, at 300 K": {"pure": 14.2, "with_defects": 7.84}, "with boundaries that limit free paths to 1000 nm, at 300 K": {"pure": 36.9, "with_defects": 15.1}}, "below_which_half_of_the_heat_is_carried_by_relaxation_times_at_300_K": {"frequency_THz": {"pure": 1.5}, "free_path_nm": {"pure": 620}}, "mean_scattering_rates_of_phonons_at_300_K_per_ns": {"0.5 THz": {"by_the_defects": 0.04, "by_their_bonds_alone": 0.025, "in_the_pure_crystal": 1.2}, "1 THz": {"by_the_defects": 1.4, "by_their_bonds_alone": 0.86, "in_the_pure_crystal": 5.0}, "1.5 THz": {"by_the_defects": 31, "by_their_bonds_alone": 18, "in_the_pure_crystal": 5.9}, "2 THz": {"by_the_defects": 55, "by_their_bonds_alone": 49, "in_the_pure_crystal": 20}}}, "lowest_resonance": {"frequency_THz": 2.8}, "the_guest's_neighbours": [{"to": "1 P", "distance_Å": 2.26, "stretching_constant_eV_per_Å2": 3.7}, {"to": "2 P", "distance_Å": 2.37, "stretching_constant_eV_per_Å2": 2.4}, {"to": "2 In", "distance_Å": 2.7, "stretching_constant_eV_per_Å2": 2.4}, {"to": "1 In", "distance_Å": 2.77, "stretching_constant_eV_per_Å2": 1.6}], "principal_stiffnesses_against_moving_that_atom_alone_eV_per_Å2": {"Ni": [2.2, 3.9, 6.2]}}, "HSE06": {"no_result": "In r²SCAN, its distortion in the large supercell is much like that in the small one, but turned or mirrored. So the force constants that HSE06 takes from r²SCAN don't fit its own, and no values are given."}, "PBEsol": {"no_result": "In r²SCAN, its distortion in the large supercell is much like that in the small one, but turned or mirrored. So the force constants that PBEsol takes from r²SCAN don't fit its own, and no values are given."}}, "agreement": "Fewer than two methods gave a result, so there's nothing to compare.", "structure": {"host": {"cell_in_Å": {"r²SCAN": {"a": 5.947}, "HSE06": {"a": 5.922}, "PBEsol": {"a": 5.932}}, "sites_in_r²SCAN": [["In", "4a", 0.0, 0.0, 0.0], ["P", "4c", 0.25, 0.25, 0.25]], "starting_structure": "a measured one from the Crystallography Open Database"}, "the_guest's_place_in_r²SCAN_as_fractions_of_the_cell": [0.09, 0.089, 0.574], "nearby_atoms_in_r²SCAN_in_Å_from_the_guest_with_x_along_a_and_y_in_the_plane_of_a_and_b": [["Ni", 0.0, 0.0, 0.0], ["P", 0.89, 0.89, -1.88], ["P", -1.97, 0.89, 0.98], ["P", 0.89, -1.97, 0.98], ["In", -0.55, 2.61, -0.4], ["In", 2.61, -0.55, -0.4], ["In", -0.52, -0.52, 2.67], ["P", -2.05, -2.05, -1.96], ["In", -0.57, -0.57, -3.45], ["In", -0.57, -3.54, -0.48], ["In", -3.54, -0.57, -0.48], ["P", 0.98, 3.99, 1.08], ["P", 3.99, 0.99, 1.08], ["In", 2.44, 2.45, 2.54], ["P", 0.98, 0.98, 4.07]]}, "notes": {"on all the methods": ["These values are for this defect alone, spread at random, with no clusters or precipitates. The higher concentrations may be far more than the crystal can dissolve.", "A charged defect comes with free carriers or with other defects that balance its charge, and their own scattering is left out, as is any heat that carriers conduct. For a shallow dopant, the free carriers can scatter more than the dopant does.", "The charge's pull on the ions is included only within the supercell. In 16 tests in r²SCAN, carrying it on to 11 Å by Coulomb's law typically raised the added resistivity by about 10% (from −4 to +21%), so it's probably a little low here, unless other charges screen that pull. The rates at the lowest frequencies typically rose by half, and at most nearly threefold, while some others fell. In 56 more tests it moved the lowest resonance by over 10% in about a tenth, and at most by a factor of two.", "Scattering by the defect's spin, or by its hopping between equivalent distortions, is left out.", "In r²SCAN the defect has less symmetry in the small supercell than in the large one. So where HSE06 and PBEsol split neighbours or stiffnesses that are alike in r²SCAN, that's probably their small supercell's doing.", "Spin–orbit coupling is left out.", "In r²SCAN, the added resistivity at 1e20 per cm³ changes by 1.8% without the finest mesh of wavevectors, by relaxation times, and by 2.1% if the second neighbours' own force constants come from the strain alone.", "In the small supercell, one k-point leaves a force of up to 0.24 eV/Å in r²SCAN on the structure that was relaxed with several. So the defect feels its periodic images strongly there, and the other methods' differences from r²SCAN are less sure.", "The pure crystal's own force constants and scattering rates were calculated once beforehand, in 161 core-hours, which the runs below leave out.", "VASP prints its BRMIX warning once in a charged cell's first, rough run, since that starts from neutral atoms' density. That one is harmless."]}, "run_times": ["r²SCAN relaxation in VASP, 5 runs (65 to 217 atoms): 981 to 6,024 s each on 32 vCPUs (AMD EPYC, Intel Xeon).", "r²SCAN relaxation in VASP (65 atoms): 594 s on 16 vCPUs (Intel Xeon).", "r²SCAN force constants in VASP, 4 runs (65 atoms): 989 to 3,044 s each on 16 vCPUs (AMD EPYC, Intel Xeon).", "the change in the force constants, and the supercell's stability, 4 runs: 1 to 2 s each on 4 vCPUs (AMD EPYC).", "r²SCAN force constants in VASP, 6 runs (217 atoms): 2,864 to 5,553 s each on 32 vCPUs (AMD EPYC, Intel Xeon).", "the T-matrix, and the Boltzmann equation in phono3py, 3 runs: 290 to 306 s each on 16 vCPUs (AMD EPYC, Intel Xeon).", "the scattering's phase shifts, for any resonances, 3 runs: 60 to 73 s each on 16 vCPUs (AMD EPYC).", "HSE06 relaxation in VASP, 3 runs (65 atoms): 1,821 to 5,259 s each on 32 vCPUs (AMD EPYC, Intel Xeon).", "HSE06 single point, with the orbitals' phases, in VASP (65 atoms): 3,171 s on 32 vCPUs (AMD EPYC).", "HSE06 force constants in VASP, 4 runs (65 atoms): 7,976 to 22,788 s each on 32 vCPUs (AMD EPYC, Intel Xeon).", "PBEsol relaxation in VASP (65 atoms): 1,022 s on 16 vCPUs (AMD EPYC).", "PBEsol force constants in VASP (65 atoms): 1,414 s on 16 vCPUs (AMD EPYC)."]}